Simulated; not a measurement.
{"material": "amorphous Al₇₁B₂₀Si₉ oxide", "family": "silicate glasses and oxynitrides", "design": {"base": "Al", "second": "B", "second_percent": 20, "third": "Si", "third_percent": 9, "fourth": null, "fourth_percent": 0, "nitrogen": 0}, "nominal_atomic_percent": {"Al": 27.9, "B": 7.86, "O": 60.71, "Si": 3.54}, "method": "One cell of this glass, which learned potentials quenched from the melt and DFT then relaxed. One cell's values scatter about the glass's. Springs kept the hot anions from pairing. So fast a quench leaves more disorder than a real glass has, and the composition may really crystallise or unmix. VASP then calculated the cells in r²SCAN+rVV10 at one k-point, without spin. A cell counts as relaxed if no force is over 0.15 eV/Å. A learned potential proposes how the ions follow a strain or a field, and directions in which it slides are pinned. That can leave one cell's modulus a fifth too high. The moduli are Voigt's averages, an upper bound. Neighbours are counted within 1.32 times the cation's usual distance to its three nearest anions, and their means are over the cations. The mean bond length averages each kind of bond's median. The formation energy is from the elements' crystals and molecules, whose runs had their own cutoff and k-meshes, with no correction. The electrons' responses are plain r²SCAN's. The spectrum is of independent electrons on a finer mesh, with the empty bands raised by HSE06's shift. Tauc's line is fitted where α is 30,000 to 200,000 per cm, and no gap is given where it ends well below the cells' lowest transitions. The index is at 633 nm, from ε∞ in a finite field, with that spectrum's dispersion.", "check_against_measurements": {"summary": "Against measurements on dense films and bulk glasses of oxides and oxynitrides, this method's mean error, and its root-mean-square error in a change, were: density 1% low and 5% (45 cases); Young's modulus 18% low and 21% (29 cases); index 1% high and 3% (34 cases); dielectric constant κ 3% low and 37% (76 cases); Tauc gap 13% low and 23% (31 cases, and 1 with no value). Over amorphous materials of all sorts, they were 1% high and 2% for 50 bond lengths, and 1% high and 13% for 53 coordination numbers. No formation energy or thermal conductivity was compared.", "properties": {"density": {"bar": "met", "least_change_taken_as_resolved": "12%"}, "Young's modulus": {"bar": "missed, with an error in a change of 21% (23% among films), against a bar of 11% and 64% for predicting no change", "least_change_taken_as_resolved": "26%"}, "refractive index": {"bar": "missed, with an error in a change of 4.1% among films, against a bar of 3.5% and 19% for predicting no change", "least_change_taken_as_resolved": "7%"}, "dielectric constant κ": {"bar": "missed, with an error in a change of 37% (45% among films), against a bar of 15% and 90% for predicting no change", "least_change_taken_as_resolved": "45%"}, "Tauc gap": {"bar": "missed, with an error in a change of 23%, against a bar of 9% and 39% for predicting no change", "least_change_taken_as_resolved": "26%"}, "mean bond length": {"bar": "missed, with an error in a change of 2.7% among films, against a bar of 2% and 22% for predicting no change", "least_change_taken_as_resolved": "4%"}, "mean coordination number": {"bar": "missed, with an error in a change of 13% (15% among films), against a bar of 10% and 69% for predicting no change", "least_change_taken_as_resolved": "17%"}}}, "atoms_in_the_cell": {"Al": 28, "B": 8, "O": 62, "Si": 4}, "density_g_per_cm3": 2.864, "youngs_modulus_gpa": 118.464, "mean_coordination": 4.275, "mean_bond_length_angstrom": 1.737, "formation_energy_ev_per_atom": -3.041, "static_dielectric_constant": 7.169, "refractive_index": 1.623, "tauc_gap_ev": 6.012, "bulk_modulus_gpa": 87.432, "shear_modulus_gpa": 46.486, "electronic_dielectric_constant": 2.601, "hse06_gap_between_levels_at_gamma_ev": 5.762, "failures": [], "structure_from_the_learned_potential": {"cubic_cell_side_angstrom": 10.41, "positions_angstrom": {"Al": [[1.096, 2.057, 2.122], [7.115, 3.215, 1.73], [0.345, 1.052, 10.22], [5.881, 0.617, 8.219], [5.751, 6.521, 3.605], [9.704, 5.262, 0.737], [8.163, 1.509, 4.673], [3.339, 4.479, 8.076], [5.233, 7.573, 0.377], [5.074, 1.253, 5.522], [1.988, 5.843, 1.962], [9.753, 7.756, 7.361], [5.13, 2.682, 10.031], [6.073, 0.053, 1.079], [7.843, 9.076, 9.504], [3.117, 4.941, 4.881], [9.735, 9.174, 4.697], [2.034, 7.095, 7.148], [4.536, 4.896, 1.875], [5.207, 6.318, 8.116], [8.314, 3.765, 9.416], [9.151, 10.072, 2.192], [9.058, 0.484, 7.338], [6.745, 9.478, 3.986], [6.436, 3.557, 7.415], [2.138, 3.937, 10.41], [8.741, 4.702, 6.198], [2.379, 8.923, 0.969]], "B": [[1.25, 3.914, 6.184], [8.359, 1.187, 0.155], [10.37, 3.691, 4.109], [0.413, 5.012, 8.33], [0.085, 7.462, 2.187], [8.017, 7.124, 5.096], [3.692, 9.667, 6.969], [1.084, 6.934, 4.608]], "O": [[7.342, 9.765, 2.369], [1.543, 9.985, 10.084], [4.862, 2.891, 4.748], [8.829, 7.933, 8.795], [1.138, 8.496, 7.832], [1.423, 2.349, 0.344], [8.231, 4.219, 0.818], [4.934, 0.445, 2.312], [9.808, 4.844, 9.376], [3.632, 3.298, 9.403], [10.316, 2.971, 2.992], [7.321, 2.706, 3.475], [0.211, 0.608, 8.379], [5.439, 8.306, 4.344], [9.235, 0.324, 3.934], [0.482, 6.313, 7.729], [6.403, 8.955, 0.103], [3.758, 8.399, 0.136], [8.748, 10.245, 0.191], [1.659, 4.558, 8.83], [5.418, 3.446, 1.197], [2.777, 10.407, 7.655], [10.065, 8.678, 2.824], [5.074, 4.645, 7.559], [9.11, 2.057, 9.838], [9.493, 6.758, 1.547], [5.817, 6.416, 9.675], [1.986, 6.276, 5.436], [7.557, 0.032, 8.304], [1.37, 7.505, 1.378], [3.152, 5.024, 3.135], [6.631, 0.563, 4.897], [7.344, 1.549, 0.99], [8.756, 6.618, 6.157], [4.985, 10.051, 6.988], [8.752, 1.802, 6.27], [0.525, 7.986, 5.22], [1.182, 3.7, 4.834], [6.988, 4.034, 5.69], [2.661, 1.866, 2.793], [0.823, 6.501, 3.349], [0.169, 4.124, 6.997], [3.226, 5.197, 0.731], [9.521, 9.438, 6.504], [3.387, 6.334, 7.951], [6.633, 3.094, 9.213], [5.818, 7.441, 6.919], [8.041, 4.306, 7.754], [8.062, 8.466, 4.735], [5.307, 0.895, 9.894], [3.41, 8.426, 6.33], [0.888, 4.703, 1.184], [2.593, 9.696, 2.504], [9.324, 4.335, 4.609], [3.803, 0.39, 4.69], [5.834, 4.724, 3.224], [7.302, 6.332, 4.324], [2.629, 4.039, 6.47], [4.496, 6.198, 5.011], [5.669, 1.964, 7.094], [5.192, 6.674, 1.951], [0.013, 0.753, 1.569]], "Si": [[3.487, 0.5, 3.083], [6.218, 3.629, 4.348], [1.449, 9.92, 8.447], [4.799, 7.662, 5.727]]}}, "structure_relaxed_by_dft": {"cubic_cell_side_angstrom": 10.411, "positions_angstrom": {"Al": [[1.092, 2.058, 2.118], [7.11, 3.224, 1.743], [0.334, 1.048, 10.227], [5.888, 0.615, 8.22], [5.748, 6.52, 3.598], [9.702, 5.259, 0.735], [8.163, 1.507, 4.673], [3.341, 4.476, 8.076], [5.242, 7.581, 0.377], [5.073, 1.257, 5.53], [1.992, 5.841, 1.952], [9.756, 7.753, 7.372], [5.133, 2.681, 10.029], [6.075, 0.059, 1.09], [7.849, 9.074, 9.518], [3.123, 4.914, 4.87], [9.744, 9.174, 4.71], [2.029, 7.104, 7.122], [4.54, 4.901, 1.858], [5.195, 6.324, 8.113], [8.322, 3.758, 9.415], [9.155, 10.072, 2.201], [9.058, 0.48, 7.34], [6.748, 9.479, 3.989], [6.443, 3.565, 7.422], [2.139, 3.929, 10.407], [8.745, 4.711, 6.2], [2.38, 8.926, 0.971]], "B": [[1.254, 3.916, 6.18], [8.356, 1.193, 0.167], [10.372, 3.707, 4.101], [0.414, 5.014, 8.332], [0.088, 7.459, 2.193], [8.013, 7.128, 5.101], [3.683, 9.676, 6.955], [1.092, 6.924, 4.603]], "O": [[7.345, 9.774, 2.374], [1.54, 9.983, 10.094], [4.853, 2.901, 4.759], [8.842, 7.937, 8.811], [1.139, 8.489, 7.843], [1.42, 2.343, 0.342], [8.229, 4.218, 0.818], [4.933, 0.443, 2.324], [9.81, 4.844, 9.379], [3.635, 3.29, 9.399], [10.313, 2.962, 3.0], [7.322, 2.706, 3.485], [0.197, 0.596, 8.389], [5.435, 8.31, 4.338], [9.237, 0.321, 3.944], [0.481, 6.308, 7.712], [6.41, 8.961, 0.113], [3.772, 8.416, 0.148], [8.751, 10.25, 0.196], [1.662, 4.555, 8.828], [5.414, 3.443, 1.195], [2.762, 10.41, 7.645], [10.066, 8.674, 2.835], [5.077, 4.649, 7.563], [9.11, 2.061, 9.846], [9.494, 6.759, 1.542], [5.814, 6.423, 9.671], [2.002, 6.266, 5.422], [7.564, 0.027, 8.31], [1.38, 7.504, 1.376], [3.16, 5.031, 3.122], [6.627, 0.568, 4.892], [7.343, 1.557, 1.007], [8.75, 6.62, 6.168], [4.979, 10.063, 6.991], [8.75, 1.799, 6.272], [0.532, 7.973, 5.227], [1.197, 3.729, 4.82], [6.989, 4.044, 5.694], [2.655, 1.868, 2.799], [0.824, 6.496, 3.341], [0.168, 4.111, 6.992], [3.226, 5.197, 0.717], [9.527, 9.434, 6.514], [3.379, 6.335, 7.933], [6.635, 3.097, 9.214], [5.809, 7.442, 6.916], [8.05, 4.304, 7.754], [8.062, 8.476, 4.744], [5.32, 0.897, 9.896], [3.401, 8.431, 6.313], [0.888, 4.697, 1.182], [2.59, 9.691, 2.513], [9.333, 4.36, 4.61], [3.794, 0.395, 4.705], [5.845, 4.721, 3.212], [7.298, 6.341, 4.321], [2.635, 4.029, 6.471], [4.502, 6.187, 5.002], [5.688, 1.968, 7.094], [5.201, 6.675, 1.94], [0.009, 0.756, 1.576]], "Si": [[3.483, 0.499, 3.092], [6.216, 3.636, 4.353], [1.446, 9.917, 8.455], [4.791, 7.659, 5.716]]}}, "run_times": ["melt and quench on the learned potential PET-MAD-S 1.6 (with VASP's single points, to correct its pressure), 6 runs (99 to 102 atoms): 2,876 to 3,684 s each on 4 vCPUs (Intel Xeon).", "r²SCAN+rVV10 relaxation in VASP, 6 runs (99 to 102 atoms): 179 to 384 s each on 16 vCPUs (AMD EPYC, Intel Xeon).", "r²SCAN response to a field in VASP, 4 runs (99 to 102 atoms): 426 to 1,468 s each on 16 vCPUs (AMD EPYC, Intel Xeon).", "r²SCAN+rVV10 force constants in VASP, 4 runs (99 to 102 atoms): 300 to 580 s each on 16 vCPUs (AMD EPYC, Intel Xeon).", "r²SCAN+rVV10 elastic constants in VASP, 6 runs (99 to 102 atoms): 505 to 778 s each on 16 vCPUs (AMD EPYC, Intel Xeon).", "HSE06 levels in VASP, 4 runs (99 to 102 atoms): 119 to 164 s each on 16 vCPUs (AMD EPYC, Intel Xeon).", "r²SCAN optical spectrum in VASP, 4 runs (99 to 102 atoms): 345 to 534 s each on 16 vCPUs (AMD EPYC, Intel Xeon)."]}